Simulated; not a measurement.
{"formula": "La2Ir9B6", "space_group": "P6/mmm", "property": "Mössbauer parameters", "of": {"nucleus": "193Ir"}, "method": {"name": "r²SCAN", "program": "dft", "known_error": "These runs use's own PAW data, which differ from the ground state's."}, "notes": ["Spin–orbit coupling is left out, which can move the gradients at and beside Ir. In our tests it moved some heavy elements' by next to nothing, and Bi's in Bi₂Se₃ by over half.", "Where the asymmetry is near 1, the signs and Vzz's axis say little."], "values": {"sites": {"Ir1": {"isomer_shift_mm_per_s": -0.11, "quadrupole_splitting_mm_per_s": -1.46, "Vzz_1e21_V_per_m2": -8.25, "asymmetry": 0.97, "Vzz_axis": "along c"}, "Ir2": {"isomer_shift_mm_per_s": -0.04, "quadrupole_splitting_mm_per_s": 3.03, "Vzz_1e21_V_per_m2": 17.6, "asymmetry": 0.86, "Vzz_axis": "at right angles to c"}}, "mean_isomer_shift_mm_per_s": -0.06}, "structure": {"cell": {"a": 5.692, "c": 8.584}, "sites": [["La", "2e", 0, 0, 0.2054], ["Ir", "3f", 0.5, 0, 0], ["Ir", "6i", 0.5, 0, 0.3372], ["B", "2d", "1/3", "2/3", 0.5], ["B", "4h", "1/3", "2/3", 0.1672]], "relaxed_in": "r²SCAN", "starting_structure": "a calculated one from the Alexandria database"}, "ground_state": {"method": "r²SCAN", "program": "dft", "energy_above_hull_meV_per_atom": 0, "magnetic_order": "none"}, "notes_on_the_results": {"notes": ["The parameters are for atoms at rest. Velocities are for the γ ray of 73 keV. The splitting has the sign of eQVzz, for the ground level's tabulated quadrupole moment Q of +751 mb (Stone, IAEA, INDC(NDS)-0833, 2021). A site's number counts its element's sites in the structure's order.", "By Löwdin's projections in the DFT code, Ir1's d orbitals hold 7.85 electrons, and dxy + dx²−y² − (dxz + dyz)/2 − dz² is +0.14, with z along the axis of Vzz; Ir2's d orbitals hold 7.87 electrons, and dxy + dx²−y² − (dxz + dyz)/2 − dz² is −0.47, with z along the axis of Vzz. These counts move charge from anions to cations, so they compare only between sites with like neighbours, and to about 0.03 electron. A positive imbalance makes Vzz more positive, but uneven p orbitals, which aren't counted, often outweigh it.", "The isomer shift is against Ir metal, from the density at the nucleus by a straight line that is fitted to the measured shifts of 7 sites. So few sites make the known error itself unsure, and five of them are complex ions, which we calculated in salts of our own choice."]}, "run_times": {"this_property": ["r²SCAN single point with electric field gradients (17 atoms, 968 k-points): 71 s on 4 vCPUs (Intel Xeon).", "r²SCAN single point with electric field gradients on a coarser k-mesh as a check (17 atoms, 486 k-points): 28 s on 4 vCPUs (Intel Xeon).", "r²SCAN single point (17 atoms, 486 k-points): 34 s on 4 vCPUs (AMD EPYC).", "Together these used 8.9 vCPU-minutes."]}}